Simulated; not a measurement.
{"formula": "Ca2Cu3ZnSi4", "space_group": "P-4m2", "property": "electric field gradients and quadrupole couplings", "method": {"name": "r²SCAN", "program": "dft", "known_error": "In our tests on 74 crystals, 83 quadrupole couplings of various elements lay typically 10% from the measured ones, and within 25% four times in five, though small ones can be far off."}, "notes": ["The gradients are for atoms at rest. Vzz is the tensor's principal value of largest size. A coupling is the size of eQVzz/h, for the isotope's tabulated quadrupole moment Q (Stone, IAEA, INDC(NDS)-0833, 2021). A site's number counts its element's sites in the structure's order."], "caution": "Some of these results are doubtful; see the notes after them.", "structure": {"cell": {"a": 3.964, "c": 10.352}, "sites": [["Ca", "2g", 0, 0.5, 0.2507], ["Cu", "1a", 0, 0, 0], ["Cu", "2g", 0, 0.5, 0.6323], ["Zn", "1b", 0.5, 0.5, 0], ["Si", "1c", 0.5, 0.5, 0.5], ["Si", "1d", 0, 0, 0.5], ["Si", "2g", 0, 0.5, 0.8609]], "relaxed_in": "r²SCAN", "starting_structure": "a calculated one from the Alexandria database"}, "values": {"sites": {"Ca": {"Vzz_1e21_V_per_m2": 1.54, "asymmetry": 0.19, "isotope": "43Ca", "quadrupole_coupling_size_MHz": 1.52, "highest_NQR_line_MHz": 0.325}, "Cu1": {"Vzz_1e21_V_per_m2": -0.99, "asymmetry": 0.0, "Vzz_axis": "along c", "isotope": "63Cu", "quadrupole_coupling_size_MHz": 5.28, "highest_NQR_line_MHz": 2.64}, "Cu2": {"Vzz_1e21_V_per_m2": -3.05, "asymmetry": 0.05, "Vzz_axis": "along c (towards a neighbouring Si)", "isotope": "63Cu", "quadrupole_coupling_size_MHz": 16.2, "highest_NQR_line_MHz": 8.13}, "Zn": {"Vzz_1e21_V_per_m2": -1.87, "asymmetry": 0.0, "isotope": "67Zn", "quadrupole_coupling_size_MHz": 5.5, "highest_NQR_line_MHz": 1.65}, "Si1": {"Vzz_1e21_V_per_m2": -4.54, "asymmetry": 0.0}, "Si2": {"Vzz_1e21_V_per_m2": -4.44, "asymmetry": 0.0}, "Si3": {"Vzz_1e21_V_per_m2": -1.19, "asymmetry": 0.15}}}, "ground_state": {"method": "r²SCAN", "program": "dft", "energy_above_hull_meV_per_atom": 50, "magnetic_order": "none"}, "notes_on_the_results": {"notes": ["At Cu1, a coarser mesh of k-points changes the gradient by 11%.", "By Löwdin's projections, Cu1's d orbitals hold 9.70 electrons, and dxy + dx²−y² − (dxz + dyz)/2 − dz² is +0.03, with z along the axis of Vzz; Cu2's d orbitals hold 9.66 electrons, and dxy + dx²−y² − (dxz + dyz)/2 − dz² is −0.01, with z along the axis of Vzz. These counts move charge from anions to cations, so they compare only between sites with like neighbours, and to about 0.03 electron. A positive imbalance makes Vzz more positive, but uneven p orbitals, which aren't counted, often outweigh it.", "At Ca, Zn, Si1, Si2 and Si3, a coarser mesh of k-points may change the gradient by up to a quarter, or by 0.04 × 10²¹ V/m² where it is small."]}, "run_times": {"this_property": ["r²SCAN single point with electric field gradients (10 atoms, 2,420 k-points): 24 s on 16 vCPUs (AMD EPYC).", "r²SCAN single point with electric field gradients (10 atoms, 1,152 k-points): 52 s on 4 vCPUs (AMD EPYC).", "r²SCAN single point (10 atoms, 588 k-points): 19 s on 4 vCPUs (AMD EPYC).", "Together these used 11 vCPU-minutes."]}}